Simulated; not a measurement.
{"formula": "K2TeOF4", "space_group": "Cmcm", "property": "dielectric response", "method": {"name": "r²SCAN perturbation theory, at 0 K", "program": "dft", "known_error": "In our tests against measurements, in r²SCAN, electronic permittivities of main-group and closed-shell compounds were typically 4% too high (65 crystals)."}, "notes": ["The indices and the reflectance, at normal incidence, hold well below the gap and above the vibrations, and the polarisability is by Clausius and Mossotti's relation. A single permittivity is a mean over directions, and the single index and the reflectance follow from the mean electronic permittivity. The principal indices are listed lowest first, and the birefringence is their spread.", "Tensors have x along a and y in the plane of a and b, and a Born tensor is that of the atom at its site's listed position, with a row for each direction of the field. An element's sites are numbered in the structure's order.", "The listed frequencies are harmonic, at Γ and transverse, with each degenerate set given once, and a negative one is imaginary. Stability away from Γ wasn't calculated.", "The values leave out spin–orbit coupling.", "The remaining notes are on the crystal's structure and ground state.", "The gap of a halide in r²SCAN is typically 25 to 35% too narrow, by our tests."], "values": {"static_permittivity": null, "electronic_permittivity": 2.31, "ionic_permittivity": null, "refractive_index": 1.52, "principal_refractive_indices": [1.494, 1.53, 1.533], "birefringence": 0.039, "reflectance_below_the_gap": 0.042, "electronic_polarisability_Å3_per_formula_unit": 10.1, "static_permittivity_tensor": null, "electronic_permittivity_tensor": [[2.35, 0, 0], [0, 2.23, 0], [0, 0, 2.34]], "born_charges_e": [{"site": "K1", "mean": 1.32, "tensor": [[1.36, 0, 0], [0, 1.31, 0], [0, 0, 1.3]]}, {"site": "K2", "mean": 1.17, "tensor": [[1.23, 0, 0], [0, 1.07, 0], [0, 0, 1.2]]}, {"site": "Te", "mean": 3.46, "tensor": [[4.11, 0, 0], [0, 2.27, 0], [0, 0, 4.01]]}, {"site": "O", "mean": -1.23, "tensor": [[-1.01, 0, 0], [0, -1.71, 0], [0, 0, -0.97]]}, {"site": "F", "mean": -1.18, "tensor": [[-1.42, 0.1, 0.74], [-0.05, -0.74, 0.08], [0.79, -0.05, -1.38]]}], "infrared_active_frequencies_cm-1": [-28, 60, 74, 100, 100, 109, 125, 129, 161, 167, 193, 232, 311, 324, 370, 379, 478, 857], "permittivity_that_each_adds": null, "other_optical_frequencies_cm-1": [-57, -56, -54, 8, 43, 83, 90, 90, 101, 104, 111, 129, 153, 172, 180, 183, 202, 276, 332, 337, 363, 398, 400, 403, 454, 856], "highest_polar_longitudinal_frequency_cm-1": 878}, "structure": {"cell": {"a": 6.257, "b": 13.48, "c": 6.638}, "sites": [["K", "4c", 0, 0.0616, 0.25], ["K", "4c", 0, 0.7463, 0.25], ["Te", "4c", 0, 0.3943, 0.25], ["O", "4c", 0, 0.2612, 0.25], ["F", "16h", 0.2401, 0.3892, 0.0346]], "relaxed_in": "r²SCAN", "starting_structure": "a calculated one from the Materials Project"}, "ground_state": {"method": "r²SCAN", "program": "dft", "energy_above_hull_meV_per_atom": 9, "magnetic_order": "none"}, "notes_on_the_results": {"notes": ["The static permittivity is too unsure to count as a result. A vibration at Γ is imaginary, at 57i cm⁻¹, so in r²SCAN the crystal would distort, unless zero-point motion or heat holds it. The ions' response holds only at a minimum. Moving the atoms along the vibration at 57i cm⁻¹ would lower the space group to C2/c. From the electrons and the real vibrations alone, the static permittivity would be 10.0 along a, 6.74 along b and 10.5 along c, with a mean of 9.08. That leaves out a polar vibration that came out imaginary or at zero, so a real crystal's value may be far higher for a field along that vibration's dipole.", "The lowest optical vibration's kinetic energy is 100% F, and the highest one's 89% O and 10% Te.", "The structure's symmetry forbids piezoelectricity."]}, "run_times": {"this_property": ["r²SCAN DFPT Γ-point phonons, permittivity and Born charges with their ground state (16 atoms, 36 k-points, further k-points of its own for the field's response): 27 s on 16 vCPUs (AMD EPYC)."]}}